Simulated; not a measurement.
{"formula": "Pt3Ga2Sb", "space_group": "Cmcm", "property": "plasma frequency and Fermi velocity", "method": {"name": "r²SCAN", "program": "The DFT code and BoltzTraP2 26.3.1", "known_error": "In our tests on 28 metals, its plasma frequencies missed the measured ones by 13% in the median and were mostly too high, most of all in the magnets Fe and FeSn, at 1.7 and 2.6 times the measured."}, "notes": ["BoltzTraP2 interpolated the bands from 2951 irreducible k-points. The sums over the Fermi surface are at 300 K, without spin–orbit coupling. The plasma frequency is Drude's, unscreened. All electrons are taken to have one mean free path λ, which isn't calculated. Correlations that make electrons heavier are left out."], "structure": {"cell": {"a": 11.54, "b": 6.897, "c": 5.461}, "sites": [["Pt", "4a", 0, 0, 0], ["Pt", "8e", 0.321, 0, 0], ["Ga", "8g", 0.1646, 0.1754, 0.25], ["Sb", "4c", 0, 0.6691, 0.25]], "relaxed_in": "r²SCAN", "starting_structure": "a calculated one from the Alexandria database"}, "values": {"plasma_frequency_eV": 5.54, "rms_fermi_velocity_1e5_m_per_s": 7.47, "resistivity_times_mean_free_path_1e-16_ohm_m2": 13.2, "lowest_plasma_frequency_eV": 5.05, "highest_plasma_frequency_eV": 6.09, "resistivity_times_mean_free_path_along_best_axis_1e-16_ohm_m2": 10.9, "resistivity_times_mean_free_path_along_worst_axis_1e-16_ohm_m2": 15.5}, "ground_state": {"method": "r²SCAN", "program": "dft", "energy_above_hull_meV_per_atom": 24, "magnetic_order": "none"}, "notes_on_the_results": {"notes": ["The plasma frequency is 6.09 eV along b, 5.43 along a and 5.05 along c, with a root mean square of 5.54. On their own k-mesh, these sums have 0.38 states per eV and atom at the Fermi level.", "The resistivity times λ is 10.9 × 10⁻¹⁶ Ω m² along b, 13.9 along a and 15.5 along c, with a harmonic mean of 13.2."]}, "run_times": {"this_property": ["r²SCAN single point with band energies, 12 runs (12 atoms, 216 k-points): from 11 s (bands at 69 k-points) to 43 s (bands at 984 k-points) on 16 vCPUs (AMD EPYC), summing to 5.4 min.", "BoltzTraP2, band interpolation and Boltzmann transport, 5 runs (12 atoms, 6 bands): from 7 s (407 irreducible k-points) to 58 s (2,951 irreducible k-points) on 4 vCPUs (AMD EPYC), summing to 93 s.", "Together these used 93 vCPU-minutes."]}}